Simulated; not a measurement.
{"formula": "SiO2", "space_group": "P3_221", "property": "a dopant's or impurity's charge states, levels and formation energy", "of": {"defect": "V on Si's site"}, "series": ["Guests on Si's site in SiO2 (P3_221)", "V on Si's site in different crystals"], "results": {"r²SCAN": {"method": {"name": "r²SCAN supercell at one k-point, searched from several starting structures in PBEsol, corrected for its size, and set against HSE06's band edges, with the energies of the states that are stable or nearly so from a larger supercell of 162 atoms", "program": "VASP 6.6.1 for the supercells and the alignment of the band edges, and our DFT code for the host's permittivities, gap in HSE06 and competing phases, with our own scripts for the search, the relaxations and the size correction", "known_error": "As it's run here, against 45 measured levels of 3d metals on a site (19 in Si or Ge), this method was 0.21 eV off on average, or 17% of the gap (101% at worst), and mostly too high, where guessing mid-gap is 24% off. Any that it didn't find in the gap (8) count as at its edge. That missed our pass mark, since it often mistook the change from one guest to another. As it's run here, 30 levels of 3d metals were 0.19 eV from measured ones on average, or 22% of their mean depth, and mostly too high. Any that it didn't find in the gap (1) count as at its edge. The tests of the method as it's run here weren't blind: the calculation, and our rules for which values count, were refined after results on those cases had been seen, though nothing was fitted to them. With earlier builds and no larger supercell, a blind test passed our mark on 28 levels of Ti to Cu, nearly all in tetrahedral semiconductors, whose depths were 0.18 eV from measured ones on average (21% of the mean depth), though both in gaps of over 3.5 eV were 0.8 eV too high. Formation energies were checked only for 8 interstitial 3d metals in Si, and were 0.43 eV (16%) from measured ones on average, and mostly too low.", "formation_energies": "They are VASP's, all lowered by 0.22 eV, which is our DFT code's difference from it on single points at a charge of 0, each with its own elements. That is because VASP's PAW files here are lighter."}, "values": {"host_band_gap_in_HSE06_eV": 7.79, "stable_charges": [1, 0, -1], "transition_levels": [{"charges": "+1/0", "above_valence_band_eV": 3.33, "below_conduction_band_eV": 4.46}, {"charges": "0/-1", "above_valence_band_eV": 5.19, "below_conduction_band_eV": 2.61}], "formation_energy_with_fermi_level_at_valence_band_top_eV": {"+1": -2.3, "0": 1.03, "-1": 6.22, "-2": 14.79, "-3": 22.68}, "formation_energy_with_fermi_level_in_mid_gap_eV": 1.03, "growth_for_these_energies": {"favours_the_defect": "most", "chemical_potentials_from_elements_at_0_K_eV": {"V": -3.58, "Si": -4.7}, "in_equilibrium_with": ["solid VO₂ (structure from our own calculations)"]}, "unpaired_electrons": {"+1": 0, "0": 1, "-1": 2}, "capture_of_a_carrier": {"charge_before": 1, "captures": "electron", "zero_phonon_line_eV": 4.46, "relaxation_energy_eV": 1.18, "mean_phonon_energy_meV": 121, "huang_rhys_factor": 9.8, "classical_barrier_to_nonradiative_capture_eV": 2.26, "emission_peak_if_radiative_eV": 3.28, "emission_width_at_300_K_eV": 0.9}}, "bader_charges": {"method": "Bader's partition of r²SCAN's density in our DFT code, on VASP's structures and spins, in units of e. They are usually much smaller than formal charges.", "by_the_cell's_charge": {"+1": {"guest": 2.37, "atom_that_it_replaces": 3.37, "nearest_neighbours": [{"element": "O", "count": 4, "mean_charge": -1.24, "in_the_perfect_crystal": -1.68}]}, "0": {"guest": 2.19, "atom_that_it_replaces": 3.37, "nearest_neighbours": [{"element": "O", "count": 4, "mean_charge": -1.39, "in_the_perfect_crystal": -1.68}]}, "−1": {"guest": 1.94, "atom_that_it_replaces": 3.37, "nearest_neighbours": [{"element": "O", "count": 4, "mean_charge": -1.52, "in_the_perfect_crystal": -1.68}]}}}, "second_code": {"method": "Our DFT code repeated the stable states in r²SCAN as single points on VASP's structures and spins, with its own PAW files and its own energies of the elements. It then searched each for a lower electronic state, with the spin free and the atoms held. The structures, the band edges, any change in a larger supercell and any hydrogen-like estimate are taken from the first calculation, so those aren't checked.", "levels_above_valence_band": {"(+1/0)": {"VASP_eV": 3.33, "dft_eV": 3.39, "difference_as_percent_of_the_gap": 0.8}, "(0/−1)": {"VASP_eV": 5.19, "dft_eV": 5.21, "difference_as_percent_of_the_gap": 0.3}}, "formation_energy_from_the_elements_in_mid_gap": {"VASP_eV": 2.38, "dft_eV": 2.15, "difference_as_percent": -9.3}, "search_by_charge": {"+1": "It found no state more than 0.05 eV lower.", "0": "It found no state more than 0.05 eV lower.", "−1": "It found no state more than 0.05 eV lower."}}, "g0w0": {"method": "Our DFT code ran G₀W₀ from r²SCAN, without spin–orbit coupling, on the host's own cell, with a k-mesh of 3×3×3, and on the defect's closed shells, with the supercell's 72 sites and one k-point. A closed shell's quasiparticle gives the level with the atoms held, and our own code corrects that for the cell's size, taking its charge as a point. VASP's energy of the relaxation that follows is added where an electron leaves, and subtracted where one arrives. A level that takes several electrons at once is the mean of its steps. These levels weren't converged in the cell's size or checked against measurements, and a d or f level can depend strongly on the functional from which G₀W₀ starts.", "host's_gap_eV": 9.7, "levels": {"(+1/0)": {"r²SCAN's_level_as_percent_of_HSE06's_gap": 43, "G₀W₀'s_level_above_its_valence_band_eV": 4.05, "as_percent_of_its_gap": 42, "steps": [{"from_charge": 1, "to_charge": 0, "G₀W₀'s_level_with_the_atoms_held_eV": 5.28, "r²SCAN's_relaxation_energy_eV": 1.19, "change_in_a_larger_supercell_eV": -0.05}]}}}}, "HSE06": {"method": {"name": "HSE06 supercell at one k-point, with the atoms relaxed from where r²SCAN left them after a search in PBEsol, and corrected for its size, with r²SCAN's changes of energy in a larger supercell of 162 atoms", "program": "Our DFT code, after the semilocal runs in VASP 6.6.1, with our own scripts for the search, the relaxations and the size correction", "known_error": "As it's run here, against 45 measured levels of 3d metals on a site (19 in Si or Ge), this method was 0.18 eV off on average, or 16% of the gap (101% at worst), where guessing mid-gap is 24% off. Any that it didn't find in the gap (7) count as at its edge. That missed our pass mark, since it often mistook the change from one guest to another. As it's run here, 30 levels of 3d metals were 0.18 eV from measured ones on average, or 21% of their mean depth. Any that it didn't find in the gap (5) count as at its edge. The tests of the method as it's run here weren't blind: the calculation, and our rules for which values count, were refined after results on those cases had been seen, though nothing was fitted to them."}, "values": {"host_band_gap_eV": 7.82, "stable_charges": [1, 0, -1], "transition_levels": [{"charges": "+1/0", "above_valence_band_eV": 2.87, "below_conduction_band_eV": 4.96}, {"charges": "0/-1", "above_valence_band_eV": 4.87, "below_conduction_band_eV": 2.95}], "capture_of_a_carrier": {"charge_before": -1, "captures": "hole", "zero_phonon_line_eV": 4.87, "relaxation_energy_eV": 1.19, "mean_phonon_energy_meV": 111, "huang_rhys_factor": 10.6, "classical_barrier_to_nonradiative_capture_eV": 2.86, "emission_peak_if_radiative_eV": 3.68, "emission_width_at_300_K_eV": 0.87}}}, "DD-RSH-CAM": {"method": {"name": "DD-RSH-CAM supercell at one k-point, with the atoms relaxed from where r²SCAN left them after a search in PBEsol, and corrected for its size, with r²SCAN's changes of energy in a larger supercell of 162 atoms", "program": "Our DFT code, after the semilocal runs in VASP 6.6.1, with our own scripts for the search, the relaxations and the size correction", "known_error": "As it's run here, against 42 measured levels of 3d metals on a site (19 in Si or Ge), this method was 0.23 eV off on average, or 19% of the gap (89% at worst), where guessing mid-gap is 24% off. Any that it didn't find in the gap (7) count as at its edge. That missed our pass mark, since it often mistook the change from one guest to another. It gave no value for 3 more. As it's run here, 27 levels of 3d metals were 0.44 eV from measured ones on average, or 51% of their mean depth. We count that as a miss. Any that it didn't find in the gap (7) count as at its edge. It gave no value for 3 more, which may be the harder ones. The tests of the method as it's run here weren't blind: the calculation, and our rules for which values count, were refined after results on those cases had been seen, though nothing was fitted to them."}, "values": {"host_band_gap_eV": 10.96, "stable_charges": [1, 0, -1, -2], "transition_levels": [{"charges": "+1/0", "above_valence_band_eV": 3.78, "below_conduction_band_eV": 7.19}, {"charges": "0/-1", "above_valence_band_eV": 6.04, "below_conduction_band_eV": 4.92}, {"charges": "-1/-2", "above_valence_band_eV": 10.62, "below_conduction_band_eV": 0.34}], "capture_of_a_carrier": {"charge_before": -1, "captures": "hole", "zero_phonon_line_eV": 6.04, "relaxation_energy_eV": 1.49, "mean_phonon_energy_meV": 114, "huang_rhys_factor": 13.0, "classical_barrier_to_nonradiative_capture_eV": 3.47, "emission_peak_if_radiative_eV": 4.55, "emission_width_at_300_K_eV": 0.98}}}}, "agreement": "The functionals r²SCAN, HSE06 and DD-RSH-CAM agree that this defect can turn positive (a donor level) or negative (an acceptor level), but not on its charges: in r²SCAN and HSE06 it is stable at a charge of +1, 0 and −1; in DD-RSH-CAM at +1, 0, −1 and −2. A level counts here however deep it is, and needn't dope the crystal. Of the levels that can be compared, (0/−1) differs most: r²SCAN, HSE06 and DD-RSH-CAM put it 67%, 62% and 55% of the way up their gaps, and differ by 12% of the gap. These results aren't independent: the hybrids start from r²SCAN's structures and spins, or from each other's, and try no other charge, and r²SCAN takes HSE06's band edges.", "formation_energy_from_the_elements_in_mid_gap": {"about": "The guest comes from its element at 0 K, and any atom that it replaces returns to its own, so no compound limits their chemical potentials. The Fermi level is in the middle of HSE06's gap, and each method has its own lowest charge there. The elements have r²SCAN's structures and magnetic orders in each method, but for weak moments and moves worth under 0.05 eV, and any change that r²SCAN found in a larger supercell is added in each. Unless it's noted otherwise, the r²SCAN and rev-vdW-DF2 values are VASP's, shifted by our DFT code's difference from it on single points in r²SCAN. The HSE06 value comes from the same code and supercells as its levels, with no dispersion forces. The rev-vdW-DF2 value comes from single points in VASP on r²SCAN's structures and spins, at each charge within 0.5 eV of the lowest in r²SCAN. HSE06's and rev-vdW-DF2's formation energies haven't been checked against measurements. HSE06's value rests on elemental V, and a hybrid is poorly suited to a metal with partly filled d bands. The shift of VASP's values is 0.22 eV downwards.", "r²SCAN": {"program": "VASP, shifted towards our DFT code", "charge": 0, "energy_eV": 2.15}, "HSE06": {"program": "our DFT code", "charge": 0, "energy_eV": 1.69, "by_charge_with_fermi_level_at_valence_band_top_eV": {"+1": -1.18, "0": 1.69, "−1": 6.56}}, "rev-vdW-DF2": {"program": "VASP, shifted towards our DFT code", "charge": 0, "energy_eV": 2.15}, "agreement": {"on_the_sign": "they agree", "spread_eV": 0.46, "spread_as_percent_of_the_mean_size": 23}}, "explaining_quantities": {"about": "These are for the first supercell, and the charges that came out stable, except those whose energy is only an estimate. Each functional relaxes from the last one's structure, and stops once it's predicted to gain under 8 meV more (16 in r²SCAN, after its first step), so distances may be a few hundredths of an Å off its own minimum, or still the last one's. One k-point can split bonds that should be equal, by as much as 6% for a soft centre in a narrow gap, and so a splitting of that size doesn't show a real distortion. A guest's move off its site may be false too. Orbitals are Kohn–Sham ones at the supercell's one k-point, which misses the band edges, and count from that functional's own valence-band top with no correction for the cell's charge, so they aren't transition levels. The nearest atoms needn't all be bonded.", "host_band_edges_on_r²SCAN's_structure_with_the_mean_potentials_aligned": {"r²SCAN": {"valence_band_top_eV": 0.0, "conduction_band_bottom_eV": 6.6}, "HSE06": {"valence_band_top_eV": -0.89, "conduction_band_bottom_eV": 6.9}}, "host_static_permittivity_in_r²SCAN_principal_values": [4.4, 4.4, 4.6], "r²SCAN": {"moments_and_shares": "within VASP's atomic spheres", "nearest_atoms_of_the_replaced_atom_Å": {"O": [1.61, 1.61, 1.62, 1.62]}, "by_charge": {"+1": {"no_atom_moved_in_this_functional": true, "nearest_atoms_Å": {"O": [1.7, 1.7, 1.71, 1.71]}, "guest_off_its_site_Å": 0.04, "largest_move_of_a_host_atom_Å": 0.14, "the_cell's_moment_μB": 0, "highest_filled_orbital": {"eV": -0.11, "percent_on_the_guest": 0}, "lowest_empty_orbital": {"eV": 2.81, "percent_on_the_guest": 78}}, "0": {"nearest_atoms_Å": {"O": [1.78, 1.78, 1.78, 1.78]}, "guest_off_its_site_Å": 0.08, "largest_move_of_a_host_atom_Å": 0.28, "the_cell's_moment_μB": 1, "moment_on_the_guest_μB": 0.94, "highest_filled_orbital": {"eV": 3.0, "percent_on_the_guest": 80}, "lowest_empty_orbital": {"eV": 3.63, "percent_on_the_guest": 81}}, "-1": {"nearest_atoms_Å": {"O": [1.87, 1.87, 1.88, 1.88]}, "guest_off_its_site_Å": 0.12, "largest_move_of_a_host_atom_Å": 0.37, "the_cell's_moment_μB": 2, "moment_on_the_guest_μB": 1.81, "highest_filled_orbital": {"eV": 4.3, "percent_on_the_guest": 84}, "lowest_empty_orbital": {"eV": 6.54, "percent_on_the_guest": 86}}}}, "HSE06": {"moments_and_shares": "Hirshfeld's and Voronoi's, in our DFT code", "nearest_atoms_of_the_replaced_atom_Å": {"O": [1.61, 1.61, 1.61, 1.61]}, "by_charge": {"+1": {"nearest_atoms_Å": {"O": [1.68, 1.68, 1.68, 1.68]}, "guest_off_its_site_Å": 0.03, "largest_move_of_a_host_atom_Å": 0.13, "the_cell's_moment_μB": 0, "highest_filled_orbital": {"eV": -0.11, "percent_on_the_guest": 0}, "lowest_empty_orbital": {"eV": 4.34, "percent_on_the_guest": 68}}, "0": {"nearest_atoms_Å": {"O": [1.76, 1.76, 1.76, 1.76]}, "guest_off_its_site_Å": 0.08, "largest_move_of_a_host_atom_Å": 0.26, "the_cell's_moment_μB": 1, "moment_on_the_guest_μB": 0.89, "highest_filled_orbital": {"eV": 2.38, "percent_on_the_guest": 63}, "lowest_empty_orbital": {"eV": 5.4, "percent_on_the_guest": 72}}, "-1": {"nearest_atoms_Å": {"O": [1.84, 1.84, 1.85, 1.85]}, "guest_off_its_site_Å": 0.12, "largest_move_of_a_host_atom_Å": 0.35, "the_cell's_moment_μB": 2, "moment_on_the_guest_μB": 1.76, "highest_filled_orbital": {"eV": 3.91, "percent_on_the_guest": 71}, "lowest_empty_orbital": {"eV": 8.38, "percent_on_the_guest": 30}}}}, "DD-RSH-CAM": {"moments_and_shares": "Hirshfeld's and Voronoi's, in our DFT code", "nearest_atoms_of_the_replaced_atom_Å": {"O": [1.59, 1.59, 1.59, 1.59]}, "by_charge": {"+1": {"nearest_atoms_Å": {"O": [1.66, 1.66, 1.66, 1.66]}, "guest_off_its_site_Å": 0.03, "largest_move_of_a_host_atom_Å": 0.13, "the_cell's_moment_μB": 0, "highest_filled_orbital": {"eV": -0.11, "percent_on_the_guest": 0}, "lowest_empty_orbital": {"eV": 7.71, "percent_on_the_guest": 69}}, "0": {"nearest_atoms_Å": {"O": [1.74, 1.74, 1.74, 1.74]}, "guest_off_its_site_Å": 0.09, "largest_move_of_a_host_atom_Å": 0.26, "the_cell's_moment_μB": 1, "moment_on_the_guest_μB": 0.9, "highest_filled_orbital": {"eV": 1.24, "percent_on_the_guest": 43}, "lowest_empty_orbital": {"eV": 9.07, "percent_on_the_guest": 74}}, "-1": {"nearest_atoms_Å": {"O": [1.84, 1.84, 1.85, 1.85]}, "guest_off_its_site_Å": 0.14, "largest_move_of_a_host_atom_Å": 0.39, "the_cell's_moment_μB": 2, "moment_on_the_guest_μB": 1.79, "highest_filled_orbital": {"eV": 2.77, "percent_on_the_guest": 56}, "lowest_empty_orbital": {"eV": 11.56, "percent_on_the_guest": 1}}, "-2": {"nearest_atoms_Å": {"O": [1.98, 1.99, 1.99, 2.03]}, "guest_off_its_site_Å": 0.23, "largest_move_of_a_host_atom_Å": 0.64, "the_cell's_moment_μB": 3, "moment_on_the_guest_μB": 2.7, "highest_filled_orbital": {"eV": 6.42, "percent_on_the_guest": 78}, "lowest_empty_orbital": {"eV": 11.62, "percent_on_the_guest": 1}}}}}, "structure": {"host": {"relaxed_in": "r²SCAN", "relaxed_by": "our DFT code", "cell": {"a": 4.92, "c": 5.416}, "sites": [["Si", "3a", 0.4689, 0, "2/3"], ["O", "6c", 0.1439, 0.7308, 0.5489]], "starting_structure": "a measured one from the Crystallography Open Database"}, "defect_in_r²SCAN": {"supercell_vectors_Å": [[-4.92, -8.521, 0.0], [-9.839, 0.0, 0.0], [0.0, 0.0, -10.832]], "the_16_nearest_atoms_from_the_guest_by_charge_Å": {"+1": [["O", -0.96, -1.23, -0.67], ["O", -0.96, 1.23, 0.67], ["O", 1.0, -0.63, 1.23], ["O", 1.01, 0.63, -1.22], ["Si", 1.54, 2.07, -1.86], ["Si", 1.54, -2.07, 1.87], ["Si", -0.98, 2.37, 1.89], ["Si", -0.98, -2.37, -1.89], ["O", 1.55, 3.1, -0.63], ["O", 1.54, -3.1, 0.63], ["O", 0.52, 2.51, 2.45], ["O", 0.52, -2.51, -2.45], ["O", -1.92, 1.75, -2.41], ["O", -1.93, -1.76, 2.42], ["O", 0.51, 2.51, -3.0], ["O", 0.51, -2.52, 3.01]], "0": [["O", -1.03, -1.35, -0.56], ["O", 1.05, -0.57, 1.33], ["O", 1.06, 0.57, -1.32], ["O", -1.03, 1.35, 0.55], ["Si", -0.96, -2.37, -1.82], ["Si", -0.96, 2.37, 1.82], ["Si", 1.57, -2.0, 1.86], ["Si", 1.58, 2.0, -1.86], ["O", 1.58, -3.04, 0.62], ["O", 1.58, 3.05, -0.62], ["O", 0.53, 2.5, 2.42], ["O", 0.53, -2.5, -2.42], ["O", -1.88, -1.79, 2.41], ["O", -1.88, 1.79, -2.42], ["O", 0.58, 2.53, -3.02], ["O", 0.58, -2.53, 3.02]], "-1": [["O", -1.09, -1.39, -0.61], ["O", -1.09, 1.4, 0.6], ["O", 1.1, -0.5, 1.44], ["O", 1.1, 0.5, -1.44], ["Si", 1.6, -1.93, 1.87], ["Si", 1.6, 1.94, -1.87], ["Si", -0.95, -2.4, -1.82], ["Si", -0.95, 2.4, 1.82], ["O", 1.61, -2.98, 0.62], ["O", 1.61, 2.98, -0.62], ["O", -1.83, -1.82, 2.4], ["O", -1.83, 1.82, -2.4], ["O", 0.55, 2.54, 2.42], ["O", 0.55, -2.54, -2.43], ["O", 0.63, -2.55, 3.04], ["O", 0.63, 2.55, -3.04]]}}}, "notes": {"on all the methods": ["Charges from +1 to −3 were calculated, in a supercell of 72 atoms whose images lie 9.8 Å apart. There, at one mean-value k-point, away from Γ, VASP relaxed 53 defect structures with PBEsol, and then, with r²SCAN, the best at each charge that the defect held. A relaxation stops, often at its first step in the second functional, once it is predicted to gain under 4 meV more in the first or 8 meV in the second (16 after its first step), and that gain is counted. One that runs out of steps may have up to 50 meV left. The size correction (after Kumagai and Oba) uses a static permittivity of 4.4 to 4.6 by axis. Of the structures in PBEsol, 20 began from random distortions, at charges of +1, 0 and −1. Where PBEsol left other forms near the best there, the lowest few were relaxed in r²SCAN too. Last, four in PBEsol began from the best structure of a nearby charge. That stage found no clearly lower state that is counted.", "Only the nearest neighbours are listed, so longer bonds may be left out.", "Every value leaves out spin–orbit coupling, which in r²SCAN hardly changes the host's gap.", "The host was relaxed with its symmetry kept. On a coarser k-mesh that both codes took, VASP's gap with the supercell's PAW files differs from our DFT code's in HSE06 by −0.005 eV (−0.1%), and in DD-RSH-CAM by −0.001 eV (+0.0%).", "DD-RSH-CAM's share of exact exchange comes from the electronic permittivity in r²SCAN, and wasn't made self-consistent. Fitted to the screening in the random-phase approximation on r²SCAN's bands, its inverse range is 1.42 Å⁻¹.", "The search can still miss a lower structure. In 91 settled defects of a random sample, twelve further random starting structures at each charge that they held lowered the least energy at some Fermi level by over 0.1 eV in 11, in r²SCAN's first supercell. The median of those falls was 0.4 eV (17% of the gap), and the largest 1.9 eV. Counting unstable charges too, 27 of 424 states fell by over 0.1 eV. This record's values include no such further random structures.", "To scale any error here, 0.1 eV is 1.3% of this crystal's gap in HSE06. The tests and other runs of ours that the methods' notes cite mostly used earlier builds of the programs."], "on r²SCAN": ["Aligned by the mean electrostatic potential, HSE06's valence-band top lies 0.89 eV below r²SCAN's, and its conduction-band bottom 0.30 eV above r²SCAN's, whose gap is 6.60 eV with the supercell's settings. Unless it is said below, a deep level stays put while those edges move, so its depth changes by that edge's shift.", "With r²SCAN, VASP also relaxed the states that are stable or nearly so in a larger supercell, of 162 atoms whose images lie 13.8 Å apart, and corrected them likewise. That changed their energies by +0.02 eV at +1, −0.03 eV at 0 and −0.03 eV at −1. The results include those changes, while the structures and the relaxation that follows a capture are the first cell's. Any other charge takes the change of the nearest one that was repeated. Counting from the valence-band top, the first cell alone gave (+1/0) at 3.38 eV; (0/−1) at 5.20 eV.", "At a charge of +1, it has 4 O at 1.70 Å, where Si had 4 O at 1.61 Å. At a charge of 0, with one unpaired electron and 98% of the atoms' spin on one V, it has 4 O at 1.78 Å, where Si had 4 O at 1.61 Å. At a charge of −1, with two unpaired electrons and 97% of the atoms' spin on one V, it has 4 O at 1.88 Å, where Si had 4 O at 1.61 Å.", "At a charge of +1 the defect can capture an electron from the conduction-band bottom, which frees 4.46 eV. The atoms then move, by 1.9 amu^½ Å in mass-weighted distance, and give 1.18 eV to phonons, so the emission peaks at 3.28 eV. Of that relaxation, 0.38 eV is the correction for the cell's size, mostly for the ions' polarisation beyond it. The motion and its forces are only those within the cell. By the forces that set off that motion, the phonons' mean energy is 121 meV, and so the Huang–Rhys factor is 9.8. That makes the band 0.89 eV wide at half its height in the cold, and 0.90 eV at 300 K. The two states' parabolas cross 2.3 eV up, which is the classical barrier to capture without light. Any error in HSE06's gap passes into these energies. Stiff modes rule the phonons' mean energy, so the Huang–Rhys factor is a lower bound. This isn't the light of a transition within V's own d or f shells, which wasn't calculated. In our tests of an earlier version of this method in GaN, emission peaks were 0.15 to 0.9 eV too low, or 4 to 26% of its gap.", "Where V has a partly filled d or f shell, its levels are less sure, since r²SCAN misplaces such a shell.", "O₂ is taken as no richer than at 1000 K and 1 bar, and all else is at 0 K. With the Fermi level less than 2.30 eV above the valence-band top, or less than 1.57 eV below the conduction-band bottom, its energy is below zero, so it would form until it had pushed the Fermi level back.", "The size correction reaches 3.2 eV in the first supercell, so the energy at a charge of −2 and −3 is less sure. HSE06 often makes so wide a gap too narrow, by a few tenths of an eV or, in the widest, by over 2 eV, so levels may lie further from one edge or both than is given, and one just inside the true gap may be missed. The edges' error also passes into the formation energies of charged states, and of those with a shallow or localised carrier.", "The chemical potentials rest on energies at 0 K in r²SCAN, by our DFT code, of the elements, the host and any competing phases, each relaxed within its symmetry and searched for lower magnetic states in small cells. Those phases were picked from lists of known and predicted crystals by earlier calculations and learned potentials' estimates, so one may have been missed. Unmeasured cells that seem to be only the host with a little of the guest weren't counted.", "The formation energy depends only on the difference between the two chemical potentials, and other pairs may give the same."], "on HSE06": ["Our DFT code then relaxed the perfect cell and five of the defect's structures in HSE06, on the same lattice. The perfect cell's atoms moved by up to 0.02 Å, which gained 0.04 eV, and the defect's structures were given the same moves beforehand. The valence-band top and the gap of 7.82 eV are HSE06's by our DFT code for the crystal's own cell, whose atoms were relaxed likewise, but on a k-mesh and with its symmetry kept. That widened the gap by 0.03 eV.", "At each structure's end our DFT code searched for a lower electronic state, with the net spin free. The atoms were held in that search, so it can miss a state that is lower only once they have moved. For the states that count it found none more than 0.03 eV lower.", "With r²SCAN, VASP also relaxed the states that are stable or nearly so in a larger supercell, of 162 atoms whose images lie 13.8 Å apart, and corrected them likewise. That changed their energies by +0.02 eV at +1, −0.03 eV at 0 and −0.03 eV at −1. HSE06 wasn't run in that cell, and its energies at those charges are given the same changes. Any other charge takes the change of the nearest one that was repeated.", "As the Fermi level rises through the gap, the defect's charge goes from +1 to 0, then −1. (+1/0) lies 2.87 eV above the valence-band top and 4.96 eV below the conduction-band bottom. (0/−1) lies 4.87 eV above the valence-band top and 2.95 eV below the conduction-band bottom.", "Counting from the valence-band top, the study from r²SCAN's energies, in HSE06's gap of 7.79 eV on r²SCAN's structure, has (+1/0) at 3.33 eV; (0/−1) at 5.19 eV.", "At a charge of +1, it has 4 O at 1.68 Å, where Si had 4 O at 1.61 Å. At a charge of 0, with one unpaired electron and 89% of the atoms' spin on one V, it has 4 O at 1.76 Å, where Si had 4 O at 1.61 Å. At a charge of −1, with two unpaired electrons and 88% of the atoms' spin on one V, it has 4 O at 1.85 Å, where Si had 4 O at 1.61 Å.", "The defect's own relaxation in HSE06 gained 0.02 eV at +1, 0.03 eV at 0, 0.02 eV at −1, 0.05 eV at −2 and 0.02 eV at −3.", "At a charge of −1 the defect can capture a hole from the valence-band top, which frees 4.87 eV. The atoms then move, by 1.9 amu^½ Å in mass-weighted distance, and give 1.19 eV to phonons, so the emission peaks at 3.68 eV. Of that relaxation, 0.38 eV is the correction for the cell's size, mostly for the ions' polarisation beyond it. The motion and its forces are only those within the cell. By the forces that set off that motion, the phonons' mean energy is 111 meV, and so the Huang–Rhys factor is 11. That makes the band 0.86 eV wide at half its height in the cold, and 0.87 eV at 300 K. The two states' parabolas cross 2.9 eV up, which is the classical barrier to capture without light. Any error in HSE06's gap passes into these energies. Stiff modes rule the phonons' mean energy, so the Huang–Rhys factor is a lower bound. This isn't the light of a transition within V's own d or f shells, which wasn't calculated. This hybrid's light, as it's calculated here, wasn't checked against measurement.", "Where V has a partly filled d or f shell, its levels are less sure, since its starting structures and spins come from semilocal functionals, and a hybrid too can misplace such a shell.", "HSE06 often makes so wide a gap too narrow, by a few tenths of an eV or, in the widest, by over 2 eV, so levels may lie further from one edge or both than is given, and one just inside the true gap may be missed."], "on DD-RSH-CAM": ["Our DFT code then relaxed the perfect cell and six of the defect's structures in DD-RSH-CAM, on the same lattice. The perfect cell's atoms moved by up to 0.10 Å, which gained 1.10 eV, and the defect's structures were given the same moves beforehand. The valence-band top and the gap of 10.96 eV are DD-RSH-CAM's by our DFT code for the crystal's own cell, whose atoms were relaxed likewise, but on a k-mesh and with its symmetry kept. That widened the gap by 0.13 eV. DD-RSH-CAM's share of exact exchange falls from 100% at short range to 42% at long range, which is the inverse of the crystal's electronic permittivity, and is half way between at 0.3 Å.", "At each structure's end our DFT code searched for a lower electronic state, with the net spin free. The atoms were held in that search, so it can miss a state that is lower only once they have moved. For the states that count it found none more than 0.03 eV lower.", "With r²SCAN, VASP also relaxed the states that are stable or nearly so in a larger supercell, of 162 atoms whose images lie 13.8 Å apart, and corrected them likewise. That changed their energies by +0.02 eV at +1, −0.03 eV at 0 and −0.03 eV at −1. DD-RSH-CAM wasn't run in that cell, and its energies at those charges are given the same changes. Any other charge takes the change of the nearest one that was repeated.", "As the Fermi level rises through the gap, the defect's charge goes from +1 to 0, then −1, then −2. (+1/0) lies 3.78 eV above the valence-band top and 7.19 eV below the conduction-band bottom. (0/−1) lies 6.04 eV above the valence-band top and 4.92 eV below the conduction-band bottom. (−1/−2) lies 10.62 eV above the valence-band top and 0.34 eV below the conduction-band bottom.", "Counting from the valence-band top, the study from r²SCAN's energies, in HSE06's gap of 7.8 eV, has (+1/0) at 3.33 eV; (0/−1) at 5.19 eV. That puts (+1/0) 4.46 eV and (0/−1) 2.61 eV below HSE06's conduction-band bottom.", "At a charge of +1, it has 4 O at 1.66 Å, where Si had 4 O at 1.59 Å. At a charge of 0, with one unpaired electron and 90% of the atoms' spin on one V, it has 4 O at 1.74 Å, where Si had 4 O at 1.59 Å. At a charge of −1, with two unpaired electrons and 90% of the atoms' spin on one V, it has 4 O at 1.85 Å, where Si had 4 O at 1.59 Å. At a charge of −2, with three unpaired electrons and 90% of the atoms' spin on one V, it has 4 O at 1.98 to 2.03 Å, where Si had 4 O at 1.59 Å.", "The defect's own relaxation in DD-RSH-CAM gained 0.06 eV at +1, 0.05 eV at 0, 0.06 eV at −1, 0.17 eV at −2 and 0.32 eV at −3.", "At a charge of −1 the defect can capture a hole from the valence-band top, which frees 6.04 eV. The atoms then move, by 2.2 amu^½ Å in mass-weighted distance, and give 1.49 eV to phonons, so the emission peaks at 4.55 eV. Of that relaxation, 0.40 eV is the correction for the cell's size, mostly for the ions' polarisation beyond it. The motion and its forces are only those within the cell. By the forces that set off that motion, the phonons' mean energy is 114 meV, and so the Huang–Rhys factor is 13. That makes the band 0.97 eV wide at half its height in the cold, and 0.98 eV at 300 K. The two states' parabolas cross 3.5 eV up, which is the classical barrier to capture without light. Any error in DD-RSH-CAM's gap passes into these energies. Stiff modes rule the phonons' mean energy, so the Huang–Rhys factor is a lower bound. This isn't the light of a transition within V's own d or f shells, which wasn't calculated. This hybrid's light, as it's calculated here, wasn't checked against measurement.", "Where V has a partly filled d or f shell, its levels are less sure, since its starting structures and spins come from semilocal functionals, and a hybrid too can misplace such a shell.", "In our tests on oxides of Zn, Cd or main-group metals, DD-RSH-CAM's gap was usually wider than the measured one, in nine of them by 0.7 eV on average. So this gap may be too wide, and levels may lie nearer one edge or both than is given."]}, "run_times": ["HSE06 single point, with a search for lower states, in our DFT code (72 atoms): 142 s on 8 vCPUs (AMD EPYC).", "HSE06 relaxation, with a search for lower states, in our DFT code (72 atoms): 133 s on 8 vCPUs (AMD EPYC).", "HSE06 band edges of the host in our DFT code (9 atoms): 10 s on 16 vCPUs (AMD EPYC).", "HSE06 relaxation of the host's own cell in our DFT code (9 atoms): 19 s on 8 vCPUs (AMD EPYC).", "HSE06 band edges of the host in our DFT code (9 atoms): 29 s on 8 vCPUs (Intel Xeon).", "HSE06 relaxation, with a search for lower states, in our DFT code, 5 runs (72 atoms): 14 to 30 s each on one H200.", "DD-RSH-CAM single point, with a search for lower states, in our DFT code (72 atoms): 212 s on 8 vCPUs (AMD EPYC).", "DD-RSH-CAM relaxation, with a search for lower states, in our DFT code (72 atoms): 233 s on 8 vCPUs (AMD EPYC).", "DD-RSH-CAM band edges of the host in our DFT code (9 atoms): 22 s on 16 vCPUs (AMD EPYC).", "DD-RSH-CAM relaxation of the host's own cell in our DFT code (9 atoms): 56 s on 8 vCPUs (AMD EPYC).", "DD-RSH-CAM band edges of the host in our DFT code (9 atoms): 30 s on 8 vCPUs (AMD EPYC).", "DD-RSH-CAM relaxation, with a search for lower states, in our DFT code (72 atoms): 39 s on one H100.", "DD-RSH-CAM relaxation, with a search for lower states, in our DFT code, 5 runs (72 atoms): 42 to 77 s each on one H200.", "HSE06 single point, with a search for lower states, in our DFT code (72 atoms): 24 s on one H200.", "DD-RSH-CAM single point, with a search for lower states, in our DFT code (72 atoms): 46 s on one H200.", "HSE06 single point of a reference in our DFT code, 2 runs (1 to 2 atoms): 11 to 21 s each on 8 vCPUs (AMD EPYC).", "r²SCAN single point, with a search for lower states, in our DFT code, 4 runs (72 atoms): 26 to 164 s each on 8 vCPUs (AMD EPYC, Intel Xeon).", "r²SCAN single point of a reference in our DFT code, 2 runs (1 to 2 atoms): 3 s each on 8 vCPUs (AMD EPYC).", "G₀W₀ of the host in our DFT code (9 atoms): 6 s on 16 vCPUs (AMD EPYC).", "G₀W₀ of a doped supercell in our DFT code (72 atoms): 48 s on 16 vCPUs (Intel Xeon)."]}